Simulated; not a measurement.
{"formula": "B4C", "space_group": "R-3m", "property": "the elastic constants, and the bulk, shear and Young's moduli, in HSE06+D3", "method": {"name": "small strains in HSE06, starting from the crystal as relaxed in HSE06+D3", "program": "dft", "run_in": "HSE06+D3", "as_run": ["The DFT code strained the relaxed crystal in HSE06+D3. Its stresses are corrected for a coarse k-mesh by runs of r²SCAN+rVV10."], "in_general": "The crystal is relaxed in HSE06, with D3 dispersion if its ground state is in HSE06+D3 or has layers, chains or molecules, and strained slightly along each independent direction, in its magnetic order. Each cell's atoms are relaxed on a coarse k-mesh, and r²SCAN's change of stress on a fine one corrects for that, except in magnetic, correlated or nearly gapless insulators. The moduli are Hill's means at 0 K. The DFT code relaxes the crystal and each strained cell's atoms, and gives the stresses. Our own scripts combine them and fit the constants.", "caveats": ["This is the ideal B₁₂(CCC) structure that was first published. Real boron carbide has mostly B₁₁C icosahedra and C–B–C chains, and a model of that is calculated apart."]}, "notes": ["The DFT code strained the relaxed crystal in HSE06+D3. Its stresses are corrected for a coarse k-mesh by runs of r²SCAN+rVV10."], "structure": {"cell": {"a": 5.585, "c": 11.97}, "sites": [["B", "18h", 0.1078, 0.8922, 0.3861], ["B", "18h", 0.1657, 0.8343, 0.1404], ["C", "3a", 0, 0, 0], ["C", "6c", 0, 0, 0.1103]], "relaxed_in": "HSE06+D3", "starting_structure": "a calculated one from the Materials Project"}, "values": {"bulk_modulus_in_HSE06+D3_in_GPa": 245, "shear_modulus_in_HSE06+D3_in_GPa": 191, "Young's_modulus_in_HSE06+D3_in_GPa": 456}, "notes_on_the_results": {"notes": ["Elastic constants in GPa (atoms relaxed under strains of about 1%, x along a and y in the plane of a and b): C₁₁ = 540, C₁₂ = 126, C₁₃ = 77.2, C₃₃ = 564, C₄₄ = 158, C₁₄ = 23.5.", "A polycrystal, by Hill's mean: bulk modulus 245 GPa, shear modulus 191 GPa, Young's modulus 456 GPa, Poisson's ratio 0.19.", "Held at the hybrid's lattice and not its own, and with its atoms relaxed, r²SCAN+rVV10 gives a bulk modulus of 256 GPa and a shear modulus of 189 GPa."]}, "run_times": {"this_calculation": ["r²SCAN+rVV10 relaxation in a fixed cell for the elastic constants, 5 runs (15 atoms, 243 k-points): from 7 s (4 steps) to 97 s (5 steps) on 16 vCPUs (Intel Xeon), summing to 4.3 min.", "HSE06+D3 relaxation in a fixed cell for the elastic constants, 4 runs (15 atoms, 4×4×4 k-mesh): from 25 s (2 steps) to 71 s (3 steps) on 16 vCPUs (Intel Xeon), summing to 2.8 min.", "r²SCAN+rVV10 single point for the elastic constants, 6 runs (15 atoms): from 12 s to 20 s (both of those: 4×4×4 k-mesh) on 4 vCPUs (Intel Xeon), summing to 97 s.", "r²SCAN+rVV10 single point for the elastic constants, 2 runs (15 atoms, 243 k-points): 9 to 10 s each on 16 vCPUs (Intel Xeon).", "Together these used 2.1 vCPU-hours."]}}